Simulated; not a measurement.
{"fragment": "TiCpCl3", "formula": "TiC5H5Cl3", "abbreviations": {"Cp": "cyclopentadienyl, C5H5"}, "face": "Al₃Ti(110)", "about": "Part of a network of reactions for the thermal atomic layer deposition of Al3Ti on itself. The slab was cut from the crystal at rev-vdW-DF2's lattice (a = 3.833, c = 8.610 Å), and is 8.1 Å thick, with its lowest 57% of atoms held and Al outermost. In rev-vdW-DF2 it had the lowest surface energy of 23 endings of 9 low-index faces that aren't polar, each in its smallest cell, at chemical potentials midway between those of the film's equilibria with its two neighbouring solids. In rev-vdW-DF2's tests of this slab with Cl, CO and an adatom, a finer k-mesh than the energies' moved an energy of adsorption by up to 0.03 eV (1.9%), a wider cell (where the site was the same) by 0.007 eV (0.5%), and more held layers by 0.07 eV (4.5%), where the percentages are of those energies' mean size.", "method": "Plane-wave PAW DFT. rev-vdW-DF2 made the structures and vibrations, from starts that learned potentials proposed, and r²SCAN+rVV10, optB88-vdW and RPBE are single points on those structures. optB88-vdW is close kin to rev-vdW-DF2, so their agreement shows little, and RPBE has no dispersion, so it binds large fragments too weakly. A star marks what is adsorbed. Each fragment is alone in its cell on a clean face, where a film that grows is crowded and rough. Energies are electronic, with no zero-point energy unless they say so. The slab is Al66Ti18, with its lowest 48 atoms held, in a cell of 1.40 nm² by 27.5 Å, with a dipole correction. Its k-mesh is 2×2 shifted for structures and 3×3 shifted for energies, which are extrapolated from a Gaussian smearing of 0.2 eV. Each energy had a search for lower electronic states. rev-vdW-DF2's also tested for a magnet, and the other methods have spin only where it found one. Free molecules and solids were relaxed in rev-vdW-DF2 too, in cells and meshes of their own, and each method has one cutoff for them and the slab. Atoms count as bonded within 1.22 times the sum of their covalent radii plus 0.1 Å, and hollows of different stacking aren't told apart. Wavenumbers are with the slab held still, so by the reduced mass the stretch of a bond to one of its atoms is too low, by up to about half where that atom is much the lighter.", "search": "The learned potential PET-MAD relaxed 112 starts, which were made by bringing the free molecule down onto the face, so a form that lies behind a barrier isn't among them. It then tried 96 changes to the lowest. Another learned potential relaxed 144 more starts. DFT relaxed 5 of the proposed structures. Its metal stayed off the slab. ", "known_errors": ["Against 9 binding energies of H, O and small molecules on Ru, Rh and Ir, derived from measurements, the mean absolute error was 0.33 eV (29% of the mean size) in rev-vdW-DF2, 0.49 (43%) in r²SCAN+rVV10, 0.33 (29%) in optB88-vdW and 0.29 (25%) in RPBE. In rev-vdW-DF2, all of them were too strong. RPBE's error is mostly that of NH₃ and two alkanes, which it binds too weakly or not at all. In rev-vdW-DF2, 7 differences between them of over 0.2 eV (0.61 on average) were 25% off, and 100% had the right sign. So rev-vdW-DF2 missed our pass mark (0.2 eV and 25%, with differences under 50% off and 85% right in sign). Trends between faces are barely tested. No measured case had a halogen, a precursor or a large ligand, or was on Mo or a compound.", "In all 26 whole reactions that were checked against tabulated enthalpies (of metal halides, carbonyls and RuO₄), all four methods put the way from the gaseous precursor to the film too far uphill, by a mean 1.6 to 1.9 eV a molecule (47% to 57% of the mean size). Their spread doesn't show this error, and how it's shared among the steps is unknown.", "A random 75 early fragments were searched again, about three times as hard and from another seed. In rev-vdW-DF2 that found a state over 0.1 eV lower (3% of a mean formation energy) in 6 of them, by at most 0.8 eV. The larger ones among them had had about 50 to 65 starts on PET-MAD, where later ones have 112."], "adsorption_energy_eV": {"reaction": "TiCpCl3(g) → TiCpCl3*", "rev-vdW-DF2": -0.92, "r²SCAN+rVV10": -1.12, "optB88-vdW": -1.07, "RPBE": -0.1, "range": "1.02 eV, 127% of their mean size (0.20 eV without RPBE)", "signs": "agree"}, "formation_energy_eV": {"reaction": "Ti(solid) + 5 CH4(g) + 3 HCl(g) → TiCpCl3* + 9 H2(g)", "rev-vdW-DF2": 0.22, "r²SCAN+rVV10": 0.45, "optB88-vdW": -0.17, "RPBE": 1.99, "range": "2.16 eV, 305% of their mean size (0.62 eV without RPBE)", "signs": "differ"}, "desorption": {"about": "Whole, by detailed balance with an ideal gas, assuming that every collision sticks with no barrier, on 15 sites a nm². It may react sooner. The adsorbate's atoms vibrate harmonically on a rigid slab, with imaginary modes and those under 50 cm⁻¹ raised to that, which understates the entropy of what is loosely bound.", "°C": [200, 300, 400], "rev-vdW-DF2_zero_point_change_on_adsorbing_eV": -0.01, "free_energy_of_adsorption_at_10_Pa_eV": {"rev-vdW-DF2": [0.36, 0.62, 0.87], "r²SCAN+rVV10": [0.17, 0.42, 0.67], "optB88-vdW": [0.22, 0.48, 0.73]}, "log10_rate_constant_per_s": {"rev-vdW-DF2": [7.6, 9.1, 10.2], "r²SCAN+rVV10": [5.5, 7.4, 8.7], "optB88-vdW": [6.1, 7.9, 9.1], "range": [2.1, 1.7, 1.5]}, "unbound_at_this_structure_or_too_weakly_bound_for_a_rate_in": ["RPBE"]}, "in_rev-vdW-DF2": {"bonded": "Cl to 1 Al (×2)", "bonds_to_the_slab_Å": {"Cl13–Al(s)": [2.45], "Cl14–Al(s)": [2.45]}, "own_bonds_Å": {"Ti1–C2": 2.33, "Ti1–C4": 2.38, "C2–C4": 1.42, "Ti1–C6": 2.38, "C4–C6": 1.41, "Ti1–C8": 2.33, "C6–C8": 1.42, "Ti1–C10": 2.31, "C2–C10": 1.42, "C8–C10": 1.42, "Ti1–Cl12": 2.27, "Ti1–Cl13": 2.37, "Ti1–Cl14": 2.38}, "bader_charge_e": -0.86, "bader_charges_e": {"Ti1": 1.68, "C2": -0.15, "C4": -0.13, "C6": -0.13, "C8": -0.15, "C10": -0.14, "Cl12": -0.64, "Cl13": -0.76, "Cl14": -0.76}, "work_function_eV": {"clean": 4.3, "with_it": 3.77}, "moment_of_the_cell_μB": 0.68, "largest_move_of_a_slab_atom_Å": 0.09, "wavenumbers_cm-1": "18 28 41 43 45 68 73 97 104 135 166 174 242 254 278 337 350 404 594 596 787 788 812 827 830 883 899 1005 1008 1054 1058 1121 1252 1354 1360 1424 1428 3134 3135 3147 3154 3161", "structure_Å": "Ti1 0.00 0.00 3.73; C2 1.16 0.02 5.76; H3 2.20 -0.30 5.77; C4 0.69 1.35 5.56; H5 1.31 2.22 5.38; C6 -0.72 1.33 5.57; H7 -1.37 2.18 5.39; C8 -1.15 -0.02 5.76; H9 -2.18 -0.36 5.79; C10 0.02 -0.82 5.89; H11 0.03 -1.90 6.02; Cl12 0.00 -2.11 2.92; Cl13 1.70 1.11 2.51; Cl14 -1.71 1.10 2.51; Al(s) 1.37 1.12 0.08; Al(s) -1.37 1.12 0.08"}, "doubts": ["Some of these results are doubtful; see the notes after them."], "notes_on_the_results": {"doubts": ["It has a moment in r²SCAN+rVV10 that differs from rev-vdW-DF2's by over 2 μB, so that energy may include the slab's own magnetism."]}, "run_times": ["a search for a fragment's poses with the learned potential PET-MAD (98 atoms): 446 s on 16 vCPUs (AMD EPYC).", "relaxations with a learned potential, and not DFT (98 atoms): 32 s on one shared H100.", "rev-vdW-DF2 relaxation of a slab, 6 runs (84 to 98 atoms): 22 to 839 s each on 16 vCPUs (AMD EPYC, Intel Xeon).", "rev-vdW-DF2 single point on a slab, with a search for lower electronic states, 3 runs (84 to 98 atoms): 15 to 220 s each on 16 vCPUs (AMD EPYC).", "r²SCAN+rVV10 single point on a slab, with a search for lower electronic states, 2 runs (84 to 98 atoms): 85 to 1,825 s each on 16 vCPUs (AMD EPYC, Intel Xeon).", "optB88-vdW single point on a slab, with a search for lower electronic states, 2 runs (84 to 98 atoms): 29 to 851 s each on 16 vCPUs (AMD EPYC, Intel Xeon).", "RPBE single point on a slab, with a search for lower electronic states, 2 runs (84 to 98 atoms): 21 to 326 s each on 16 vCPUs (AMD EPYC, Intel Xeon).", "rev-vdW-DF2 force constants of an adsorbate by finite differences in the DFT code, 3 runs (98 atoms): 462 to 1,413 s each on 16 vCPUs (AMD EPYC, Intel Xeon)."]}